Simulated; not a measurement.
{"material": "amorphous SiO₂/largely crystalline HfO₂ with an oxide layer of 75% Be and 25% Li", "family": "dipole layers between amorphous silica and largely crystalline hafnia", "design": {"dopant": "Li", "codopant": "Be", "share": 75}, "added_cations_1e14_per_cm2": {"Be": 5.44, "Li": 1.81}, "method": "Learned potentials made this structure. NEP89 quenched the two films, and PET-MAD relaxed them, and then, with every mass set to 25 u, melted the middle of the stack at 5000 K, held it at 3200 K for 4.5 ps, cooled it to 1400 K in 9 ps and then to 100 K, and relaxed it. r²SCAN at 500 eV (PAW, Γ point, dipole correction) then relaxed it for up to 12 steps, towards 0.12 eV/Å. Atoms tagged 0 stayed where the potentials put them, and those tagged 2 moved as one body. The undoped stacks' and crystalline oxides' values were calculated beforehand in the DFT code, with the same PAW files. A threshold shift is the vacuum step of a blank, which is the same stack with a layer of HfO₂, less this stack's.", "check_against_measurements": "This method missed its check: for six elements, differences between mean shifts were 0.32 V off, where 0.25 was allowed and predicting no change gives 0.44. That supports a large change's direction, and not its size. The other quantities are unchecked. No measured shift was compared for Be. No measured shift was compared for Li.", "limits": "There is no silicon channel, gate metal or fixed charge, and the layer was put at the interface by hand. The potentials have no explicit long-range electrostatics. PET-MAD's energies favour large dipoles more than r²SCAN's do, so it probably exaggerates differences between layers. The slab's free faces can set its gap. The melt's height is fixed by an assumed volume for each oxide, which the added thickness mostly repeats.", "note": "This is one small glass. Its step scatters from glass to glass by 0.6 to 1.2 V, depending on the layer, so only the mean of many is a prediction. A state's shares are as the DFT code divides it among the atoms, and another division would give other shares.", "zero_of_the_shifts": "The blank only adds HfO₂ to HfO₂, which should shift nothing, yet its vacuum step lies 0.26 ± 0.05 V from that of the stack with no layer, for an unknown cause. So the zero of these shifts is unsure by about that much, and those from the blank were mostly more negative than the measured ones. This layer's mean shift is negative from the blank and positive from the stack with no layer, so the calculation doesn't show which way it moves a threshold.", "threshold_shift_of_all_cells_V": {"mean": -0.21, "standard_error": 0.079, "cells": 128, "mean_from_the_stack_with_no_layer": 0.055}, "r2SCAN": {"vacuum_step_hafnia_less_silica_eV": -1.398, "slab_gap_eV": 4.214, "highest_filled_state_shares": {"O": 0.94, "Si": 0.01, "Hf": 0.03, "Li": 0.0, "Be": 0.02}, "lowest_empty_state_shares": {"O": 0.39, "Si": 0.0, "Hf": 0.6, "Li": 0.0, "Be": 0.0}, "threshold_shift_V": 0.392, "largest_force_left_eV_per_angstrom": 0.354, "dopants": {"Be": {"effective_coordination_number": 3.32, "oxygen_bond_angstrom": 1.608, "share_of_its_oxygens_on_Si": 0.58, "share_of_its_oxygens_on_Hf": 0.58}, "Li": {"effective_coordination_number": 2.87, "oxygen_bond_angstrom": 1.997, "share_of_its_oxygens_on_Si": 0.83, "share_of_its_oxygens_on_Hf": 0.33}}, "Si_O_Si_bridges": 40, "oxygens_on_one_Si": 16, "O_O_bonds": 0}, "structure_from_the_learned_potentials": {"cell_angstrom": [10.5, 10.5, 27.0], "elements": "O Si O Si O O O O O O Si O Si O O O O Si O Si O O O Si O O Si O O O O Si Si Si O O Si O Si O O O O O O O Si Si Si O Si O Si Si O Si O O O O Si O Si Si O O O O O O Si O O Hf O O Hf Hf Hf Hf O Hf O O Hf O Hf Hf Hf Hf O Hf O O O Hf O O Hf Hf O O O O O O O O O O O Hf Hf O O O O O Hf O Hf Hf O Hf Hf O O O Hf O O O O O O O Hf O O O O O O O Li O Li Be Be Be O O Be O O O O Be Be", "tags": "011100111010010010100100011001100000111000110001110100000111101111111011211212222112122221111221122112222122121211212221211211122221121111121211111111111111111", "positions_angstrom": [[3.092, 1.121, 7.412], [9.702, 9.712, 11.97], [5.561, 5.868, 9.166], [7.563, 10.487, 10.285], [2.183, 6.984, 5.62], [3.866, 6.94, 7.661], [1.476, 2.245, 9.365], [10.31, 7.047, 10.375], [2.108, 9.995, 16.352], [9.058, 6.115, 8.33], [2.185, 10.242, 11.047], [5.565, 9.463, 7.253], [1.804, 0.98, 8.377], [9.542, 3.522, 13.522], [3.583, 2.873, 5.597], [0.832, 9.074, 6.259], [7.153, 4.04, 10.124], [8.568, 6.41, 6.819], [1.986, 10.189, 9.378], [7.041, 9.083, 7.815], [3.903, 4.361, 7.894], [0.807, 9.928, 11.876], [1.005, 6.893, 7.932], [4.42, 4.039, 6.38], [9.868, 6.897, 5.93], [5.346, 5.511, 11.652], [7.472, 0.56, 13.106], [9.535, 0.22, 5.251], [8.294, 2.97, 7.88], [1.331, 4.683, 14.036], [2.916, 1.07, 11.491], [8.001, 0.454, 5.783], [0.483, 0.132, 5.985], [3.167, 1.306, 5.806], [6.786, 10.088, 5.046], [8.024, 4.979, 6.196], [3.994, 3.095, 14.79], [7.591, 6.533, 10.988], [8.179, 3.158, 14.275], [7.524, 7.674, 7.061], [7.779, 2.079, 5.605], [0.487, 0.898, 7.432], [7.008, 9.21, 9.417], [9.046, 8.272, 12.245], [7.997, 10.326, 7.313], [5.934, 3.531, 6.587], [3.774, 6.914, 6.016], [8.039, 2.853, 9.485], [0.528, 3.226, 10.254], [8.294, 2.332, 15.742], [7.532, 3.424, 6.529], [7.424, 4.512, 14.604], [3.947, 5.738, 8.768], [5.308, 9.598, 5.656], [4.627, 8.132, 5.305], [0.841, 7.464, 6.408], [4.285, 0.281, 5.239], [9.476, 2.781, 10.23], [6.815, 10.475, 11.727], [1.021, 3.053, 11.872], [0.638, 3.326, 13.555], [4.343, 5.45, 5.552], [0.012, 6.164, 9.084], [6.488, 5.493, 10.463], [7.266, 1.437, 9.649], [3.4, 3.794, 11.209], [0.6, 4.696, 9.537], [3.148, 6.102, 10.103], [5.262, 8.125, 13.67], [1.712, 0.873, 5.174], [3.732, 5.296, 11.509], [6.582, 10.429, 14.276], [3.698, 2.971, 19.948], [1.411, 7.877, 16.392], [0.32, 6.018, 17.13], [8.899, 8.217, 21.902], [3.384, 8.256, 13.145], [10.195, 2.966, 21.53], [2.284, 8.218, 20.43], [4.947, 2.966, 21.532], [6.419, 9.966, 20.14], [6.336, 1.059, 16.208], [5.047, 9.699, 16.056], [8.948, 6.466, 19.945], [8.992, 9.968, 17.86], [8.898, 1.219, 21.902], [10.195, 6.466, 21.53], [10.197, 9.965, 21.531], [7.532, 1.216, 20.427], [6.372, 8.236, 16.795], [2.655, 6.38, 16.321], [4.211, 2.981, 17.927], [10.079, 8.416, 17.183], [8.947, 9.965, 19.945], [3.65, 8.219, 21.906], [3.87, 6.457, 17.832], [10.22, 0.952, 17.385], [3.649, 4.723, 21.906], [2.283, 4.72, 20.431], [6.225, 4.982, 16.111], [7.676, 6.637, 16.333], [0.84, 4.717, 21.953], [3.649, 1.22, 21.905], [8.899, 4.718, 21.903], [1.17, 6.468, 20.142], [4.686, 4.507, 14.833], [8.949, 2.967, 19.944], [6.092, 8.216, 21.95], [2.55, 1.303, 18.257], [6.421, 2.966, 20.142], [3.049, 6.178, 12.692], [4.947, 9.966, 21.532], [1.392, 1.547, 16.447], [8.187, 4.642, 18.063], [6.091, 1.216, 21.953], [7.776, 8.198, 18.379], [1.17, 2.967, 20.143], [1.17, 9.968, 20.142], [7.534, 4.716, 20.427], [0.904, 2.077, 14.582], [2.282, 1.218, 20.431], [9.032, 6.544, 17.771], [7.61, 9.909, 16.477], [7.532, 8.217, 20.427], [3.69, 9.952, 17.742], [2.492, 4.675, 18.314], [7.797, 1.264, 18.28], [3.698, 9.968, 19.947], [4.946, 6.466, 21.531], [6.419, 6.466, 20.14], [3.699, 6.469, 19.946], [4.929, 1.73, 14.78], [5.19, 6.718, 16.234], [0.841, 8.217, 21.954], [7.357, 2.169, 13.273], [5.025, 1.031, 17.817], [9.027, 2.808, 17.664], [0.426, 3.354, 17.184], [5.082, 4.844, 18.009], [0.841, 1.216, 21.954], [3.094, 2.862, 16.174], [6.091, 4.715, 21.952], [4.975, 8.298, 18.215], [2.42, 8.188, 18.231], [2.768, 8.165, 9.458], [3.069, 8.876, 11.255], [6.845, 7.54, 12.617], [5.22, 9.576, 14.366], [2.776, 2.574, 11.89], [1.198, 4.734, 17.392], [3.778, 10.126, 13.764], [9.147, 10.27, 10.518], [1.967, 6.029, 13.867], [5.979, 3.013, 16.764], [3.204, 2.54, 13.47], [9.061, 0.195, 13.121], [1.789, 7.612, 14.317], [8.994, 7.204, 11.141], [3.904, 1.106, 13.659]]}, "structure_after_r2SCAN": {"cell_angstrom": [10.5, 10.5, 27.0], "elements": "O Si O Si O O O O O O Si O Si O O O O Si O Si O O O Si O O Si O O O O Si Si Si O O Si O Si O O O O O O O Si Si Si O Si O Si Si O Si O O O O Si O Si Si O O O O O O Si O O Hf O O Hf Hf Hf Hf O Hf O O Hf O Hf Hf Hf Hf O Hf O O O Hf O O Hf Hf O O O O O O O O O O O Hf Hf O O O O O Hf O Hf Hf O Hf Hf O O O Hf O O O O O O O Hf O O O O O O O Li O Li Be Be Be O O Be O O O O Be Be", "tags": "011100111010010010100100011001100000111000110001110100000111101111111011211212222112122221111221122112222122121211212221211211122221121111121211111111111111111", "positions_angstrom": [[3.092, 1.121, 7.412], [9.714, 9.73, 11.959], [5.566, 5.856, 9.182], [7.556, 10.438, 10.241], [2.183, 6.984, 5.62], [3.866, 6.94, 7.661], [1.518, 2.263, 9.348], [10.445, 6.988, 10.351], [1.895, 9.813, 16.185], [9.058, 6.115, 8.33], [2.184, 10.206, 11.037], [5.565, 9.463, 7.253], [1.804, 0.98, 8.377], [9.475, 3.444, 13.379], [3.583, 2.873, 5.597], [0.832, 9.074, 6.259], [7.142, 3.998, 10.109], [8.568, 6.41, 6.819], [1.956, 10.237, 9.41], [7.041, 9.083, 7.815], [3.903, 4.361, 7.894], [0.79, 10.132, 11.883], [1.005, 6.893, 7.932], [4.42, 4.039, 6.38], [9.868, 6.897, 5.93], [5.408, 5.528, 11.667], [7.366, 0.462, 13.002], [9.535, 0.22, 5.251], [8.294, 2.97, 7.88], [1.266, 4.54, 14.077], [3.065, 0.97, 11.542], [8.001, 0.454, 5.783], [0.483, 0.132, 5.985], [3.167, 1.306, 5.806], [6.786, 10.088, 5.046], [8.024, 4.979, 6.196], [3.873, 2.884, 14.642], [7.687, 6.458, 10.983], [8.079, 3.053, 14.073], [7.524, 7.674, 7.061], [7.779, 2.079, 5.605], [0.487, 0.898, 7.432], [7.036, 9.144, 9.402], [9.274, 8.226, 12.225], [7.997, 10.326, 7.313], [5.934, 3.531, 6.587], [3.774, 6.914, 6.016], [8.019, 2.807, 9.471], [0.5, 3.194, 10.197], [8.146, 2.198, 15.522], [7.532, 3.424, 6.529], [7.285, 4.391, 14.402], [3.947, 5.738, 8.768], [5.308, 9.598, 5.656], [4.627, 8.132, 5.305], [0.841, 7.464, 6.408], [4.285, 0.281, 5.239], [9.462, 2.728, 10.203], [6.749, 10.367, 11.631], [1.034, 3.04, 11.787], [0.578, 3.236, 13.483], [4.343, 5.45, 5.552], [0.01, 6.111, 9.026], [6.537, 5.475, 10.437], [7.252, 1.392, 9.619], [3.545, 3.712, 11.213], [0.57, 4.641, 9.444], [3.152, 6.0, 10.148], [5.119, 7.987, 13.696], [1.712, 0.873, 5.174], [3.785, 5.221, 11.561], [6.444, 10.314, 14.126], [3.48, 2.775, 19.708], [1.162, 7.727, 16.189], [0.14, 5.863, 16.916], [8.68, 8.021, 21.663], [3.211, 8.106, 13.141], [9.977, 2.77, 21.291], [2.066, 8.022, 20.19], [4.729, 2.77, 21.292], [6.2, 9.77, 19.901], [6.149, 0.895, 16.016], [4.846, 9.577, 15.876], [8.729, 6.269, 19.705], [8.773, 9.795, 17.63], [8.68, 1.023, 21.663], [9.977, 6.27, 21.291], [9.978, 9.769, 21.292], [7.314, 1.02, 20.187], [6.146, 8.055, 16.525], [2.474, 6.154, 15.903], [4.05, 2.778, 17.736], [9.846, 8.24, 16.942], [8.729, 9.769, 19.706], [3.431, 8.023, 21.666], [3.64, 6.228, 17.56], [10.016, 0.776, 17.187], [3.43, 4.527, 21.667], [2.064, 4.523, 20.191], [6.116, 4.777, 15.966], [7.509, 6.501, 16.065], [0.621, 4.52, 21.713], [3.43, 1.024, 21.665], [8.68, 4.522, 21.664], [0.952, 6.272, 19.902], [4.552, 4.305, 14.725], [8.731, 2.771, 19.704], [5.874, 8.02, 21.711], [2.349, 1.108, 18.058], [6.202, 2.77, 19.902], [3.08, 6.012, 12.79], [4.728, 9.77, 21.292], [1.205, 1.349, 16.261], [7.954, 4.474, 17.777], [5.873, 1.02, 21.714], [7.547, 8.005, 18.135], [0.951, 2.771, 19.904], [0.952, 9.772, 19.903], [7.315, 4.52, 20.187], [0.733, 1.9, 14.418], [2.064, 1.022, 20.191], [8.823, 6.383, 17.517], [7.409, 9.722, 16.26], [7.314, 8.021, 20.188], [3.507, 9.771, 17.525], [2.266, 4.528, 18.058], [7.592, 1.073, 18.045], [3.48, 9.772, 19.707], [4.728, 6.27, 21.291], [6.201, 6.27, 19.9], [3.48, 6.273, 19.707], [4.83, 1.576, 14.542], [5.018, 6.472, 16.065], [0.622, 8.021, 21.715], [7.266, 2.08, 13.055], [4.835, 0.845, 17.648], [8.833, 2.622, 17.442], [0.221, 3.18, 16.978], [4.876, 4.653, 17.842], [0.622, 1.02, 21.715], [2.951, 2.627, 16.008], [5.873, 4.519, 21.713], [4.749, 8.097, 17.96], [2.217, 7.927, 17.969], [1.881, 7.56, 10.144], [2.848, 8.73, 11.268], [6.424, 6.947, 12.73], [5.056, 9.498, 14.2], [2.743, 2.572, 11.805], [0.979, 4.55, 17.138], [3.613, 9.997, 13.625], [9.137, 10.244, 10.5], [2.085, 5.825, 14.26], [5.843, 2.827, 16.626], [2.983, 2.452, 13.372], [8.957, 0.129, 13.102], [1.57, 7.569, 14.196], [9.094, 7.156, 11.171], [3.624, 0.954, 13.19]]}, "run_times": ["melt and quench of 2 cells with the learned potential PET-MAD, 64 runs (159 atoms): 2,230 to 5,603 s each on 4 vCPUs (AMD EPYC, Intel Xeon).", "r²SCAN relaxation, 128 runs (159 atoms): 107 to 1,411 s each on 16 vCPUs (AMD EPYC, Intel Xeon).", "HSE06 single point, 4 runs (159 atoms): 487 to 757 s each on 16 vCPUs (AMD EPYC, Intel Xeon)."]}